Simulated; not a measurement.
{"formula": "Tm3Ir3Ga8", "space_group": "Immm", "property": "optical response and colour of a metal", "method": {"name": "r²SCAN", "program": "our DFT code", "known_error": "In our tests on 21 metals, its reflectance near 633 nm missed the measured one by 4 percentage points in the median, but by 19 to 28 in copper, TiN and AuAl₂, and in an earlier test by 38 in VN."}, "notes": ["The spectrum is that of independent particles, without local fields or spin–orbit coupling. The free electrons' damping isn't calculated, but taken as 0.1 eV. The transitions between bands are smeared by 0.1 eV, and their lifetimes, which would smooth peaks and dips, are left out.", "A reflectance is a flat surface's at normal incidence, and the colour is that of its mirror reflection in daylight. They and ε are means over polarisations. The film is free-standing and has that mean ε, and the sunlight is AM1.5G. The sphere is far smaller than the wavelength, and a value for a range is a mean over photon energy.", "The 4f electrons of Tm are held in the core, so every transition from or to them is missing.", "The lowest plasmon is taken as the first energy at which ε₁ rises through zero with an ε₂ under 2, or under 5 if that zero is sharp. The strongest peak of energy loss can lie far higher. Over 8 eV ε₁ often grazes zero, so the plasmon can be many eV wide, and another zero could have counted. Its energy hasn't been tested against measurement.", "The remaining notes are on the crystal's structure and ground state.", "Tm is calculated as trivalent, with its 4f electrons held in the core, so their moment and levels are left out. Its PAW file is pslibrary's, regenerated with an added f projector that was set by agreement with VASP.", "The ground state's values with spin–orbit coupling are our DFT code's without it, plus the changes that VASP finds in r²SCAN, since our DFT code can't add it with our PAW files that hold 4f electrons in the core."], "structure": {"cell": {"a": 4.137, "b": 9.707, "c": 12.225}, "sites": [["Tm", "2a", 0, 0, 0], ["Tm", "4i", 0, 0, 0.3331], ["Ir", "2d", 0.5, 0, 0.5], ["Ir", "4h", 0, 0.223, 0.5], ["Ga", "8l", 0, 0.2843, 0.1239], ["Ga", "8l", 0, 0.3712, 0.3289]], "relaxed_in": "r²SCAN", "starting_structure": "a calculated one from the Materials Project"}, "values": {"unscreened_plasma_energy_of_free_electrons_eV": 3.06, "least_unscreened_plasma_energy_over_polarisations_eV": 2.28, "polarisation_of_plasmon_and_onset": "along a", "lowest_plasmon_eV": 15.03, "interband_onset_eV": null, "reflectance_percent": {"450 nm": 48, "550 nm": 51, "633 nm": 49, "650 nm": 48}, "permittivity_at_633_nm": {"ε1": 7.1, "ε2": 19}, "interband_ε2": {"0.5 eV": 59, "0.75 eV": 32, "1 eV": 34, "1.25 eV": 26, "1.5 eV": 19, "2 eV": 19, "3 eV": 18, "5 eV": 9.5}, "colour_CIELAB": {"L*": 76, "a*": -1, "b*": 2, "C*": 3}, "sunlight_absorbed_by_an_opaque_piece_percent": 46, "daylight_through_a_10_nm_film_percent": 23, "width_of_hyperbolic_range_eV": 0.0, "absorption_of_a_small_sphere_in_water_um2_per_um3": {"400 to 700 nm": 12, "700 to 1350 nm": 5.8}, "mean_interband_ε2_from_800_to_2500_nm": 31}, "ground_state": {"method": "r²SCAN", "program": "our DFT code", "energy_above_hull_meV_per_atom": 64, "magnetic_order_without_4f_moments": "none"}, "notes_on_the_results": {"notes": ["The free electrons' plasma energy is 3.06 eV (3.4 along a, 3.4 along b and 2.3 along c). The plasmon is given for light polarised along a, where the crystal conducts best. That polarisation's ε₁ first rises through zero at 0.75 eV, but with an ε₂ of 24 that is too damped to count as a plasmon. The lowest zero that is sharp, or has little loss, is the plasmon at 15.03 eV.", "For light polarised along a, the ε₂ of the transitions between bands is already over 1 at 0.3 eV, the lowest energy that is looked at, so no onset is given. A clear window, in which it stays under 1 just above the plasmon, is looked for only where the plasmon lies under 5 eV.", "At 633 nm, depending on the polarisation, it reflects 52% along a, 47% along b and 48% along c, a contrast of 5 points.", "The absorption of a small sphere of it in water has no strong, clear peak between 0.5 and 5 eV, but rises to 55 μm² per μm³ by 5 eV. The sphere's plasmon needs ε₁ near −3.5 and a small ε₂.", "From 0.48 eV to 1.70 eV, ε₁ is negative for one polarisation and positive for another, and that is the widest of several such stretches. But to count as hyperbolic it has to be larger in size than ε₂ in both, and no such range is 0.05 eV wide. Within that stretch it comes nearest at 0.72 eV, where ε is −3.8 + 25i along a, −36 + 43i along b and 18 + 38i along c."]}, "run_times": {"this_property": ["Our DFT code, r²SCAN single point with independent-particle optics (14 atoms, 288 k-points, 103 empty bands): 53 min on 4 vCPUs (AMD EPYC)."]}}